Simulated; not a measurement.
{"step": "SiH3OCH(CH2N(CH3)2)(CH3)* → SiH2OCH(CH2N(CH3)2)(CH3)* + H*", "face": "NiSi(111)", "about": "Part of a network of reactions for the thermal atomic layer deposition of NiSi on itself. The slab was cut from the crystal at rev-vdW-DF2's lattice (a = 5.156, b = 3.364, c = 5.600 Å), and is 8.2 Å thick, with its lowest 57% of atoms held and Ni and Si outermost. In rev-vdW-DF2 it had the lowest surface energy, by only 1 to 3%, of 39 endings of 9 low-index faces that aren't polar, each in its smallest cell, at chemical potentials midway between those of the film's equilibria with its two neighbouring solids. In rev-vdW-DF2's tests of this slab with Cl, CO and an adatom, a finer k-mesh than the energies' moved an energy of adsorption by up to 0.01 eV (0.8%), a wider cell (where the site was the same) by 0.009 eV (0.7%), and more held layers by 0.03 eV (2.3%), where the percentages are of those energies' mean size.", "method": "Plane-wave PAW DFT in our DFT code. rev-vdW-DF2 made the structures and vibrations, from starts that learned potentials proposed, and r²SCAN+rVV10, optB88-vdW and RPBE are single points on those structures. optB88-vdW is close kin to rev-vdW-DF2, so their agreement shows little, and RPBE has no dispersion, so it binds large fragments too weakly. A star marks what is adsorbed. Each fragment is alone in its cell on a clean face, where a film that grows is crowded and rough. Energies are electronic, with no zero-point energy unless they say so. The slab is Ni42Si48, with its lowest 51 atoms held, in a cell of 1.16 nm² by 27.5 Å, with a dipole correction. Its k-mesh is 2×2 shifted for structures and 3×3 shifted for energies, which are extrapolated from a Gaussian smearing of 0.2 eV. Each energy had a search for lower electronic states. rev-vdW-DF2's also tested for a magnet, and the other methods have spin only where it found one. Wavenumbers are with the slab held still, so by the reduced mass the stretch of a bond to one of its atoms is too low, by up to about half where that atom is much the lighter. Reactants and products are each at their lowest found, and apart, from runs that aren't among those timed here. For a metal complex that any cycle doses, a whole silane, H2, O2, O3 and N2O, that is only among the forms in which it lands from the gas. Free molecules and solids were relaxed in rev-vdW-DF2 too, in cells and meshes of their own, and each method has one cutoff for them and the slab. Atoms count as bonded within 1.22 times the sum of their covalent radii plus 0.1 Å, and hollows of different stacking aren't told apart.", "search": "The learned potential PET-MAD began 18 scans and 40 guesses with the bonds half made, and refined the lowest, which it also tried at 24 other places. Another learned potential climbed from 32 copies of the lowest tops. DFT tried 3 of the lowest paths, and a lower one may exist. Moves between sites and conformers are taken to be faster than the step. One calculator jumped between all these structures, which is the likely cause of any warning on its trajectory's energy.", "known_errors": ["Against 15 barriers of small molecules on Ru, Rh, Ir and NiAl, derived from measurements (three are those of functionals that match molecular beams, one of them RPBE), the mean absolute error was 0.41 eV (46% of the mean size) in rev-vdW-DF2, 0.50 (55%) in r²SCAN+rVV10, 0.35 (39%) in optB88-vdW and 0.16 (18%) in RPBE. On average rev-vdW-DF2 put the 7 from the gas 0.56 eV (77%) too low, the 5 splittings on the surface 0.29 eV (31%) too low and the 3 recombinations 0.28 eV (22%) too high. In rev-vdW-DF2, 29 differences between them of over 0.2 eV (0.87 on average) were 58% off, and 86% had the right sign. So rev-vdW-DF2 missed our pass mark (0.2 eV and 25%, with differences under 50% off and 85% right in sign). RPBE met it. Trends between faces are barely tested. No measured case had a halogen, a precursor or a large ligand, or was on Mo or a silicide.", "A random 162 steps were searched again on PET-MAD alone, about three times as hard and from another seed. In rev-vdW-DF2 its top was over 0.1 eV lower (about 14% of a typical barrier) in 24, and that much higher in 11. Only 10 of the lower ones were converged saddles that lead to the products, and those were at most 0.5 eV lower.", "As a test of the program alone, VASP made r²SCAN+rVV10 single points on the same structures for 1099 steps of smaller fragments without spin. Its barriers differed from our DFT code's by a mean 0.004 eV (0.6% of their mean size), and by at most 0.03."], "outcome": "The top is a saddle that was converged on DFT's forces, with a negative curvature along its mode. DFT relaxations from its two sides gave the structures before and after it. Those could stop at 0.05 eV/Å, so either may be a shelf and no true minimum. It's the highest point of a path of several stages, not all of which DFT followed. The reactants are still whole on both sides of this saddle, so it only changes how they're bound. ", "top_above_the_reactants_eV": {"r²SCAN+rVV10": 0.96, "optB88-vdW": 1.0, "RPBE": 0.69}, "top_above_the_free_molecule_eV": {"r²SCAN+rVV10": -0.34, "optB88-vdW": -0.23, "RPBE": 1.05, "signs": "differ, but only by RPBE's"}, "reaction_energy_eV": {"rev-vdW-DF2": -1.14, "r²SCAN+rVV10": -1.37, "optB88-vdW": -1.04, "RPBE": -0.89, "range": "0.48 eV, 43% of their mean size (0.33 eV without RPBE)", "signs": "agree"}, "rates": {"about": "By transition-state theory, at kT/h over the highest in free energy of the top and the two sides, with no tunnelling, diffusion or count of equivalent paths. Where two fragments meet, a constant is per site, and is to be multiplied by both coverages. The adsorbate's atoms vibrate harmonically on a rigid slab, with imaginary modes and those under 50 cm⁻¹ raised to that, which understates the entropy of what is loosely bound.", "°C": [200, 300, 400], "forward": {"rev-vdW-DF2_zero_point_change_to_the_top_eV": -0.09, "rev-vdW-DF2_prefactor_over_the_top_at_300_°C_per_s": "2.9e+12", "log10_rate_constant_per_s": {"rev-vdW-DF2": [3.6, 5.2, 6.3], "r²SCAN+rVV10": [3.1, 4.8, 6.0], "optB88-vdW": [2.7, 4.4, 5.7], "RPBE": [6.0, 7.2, 8.0], "range": [3.3, 2.8, 2.3], "range_without_RPBE": [0.9, 0.8, 0.6]}}, "backward": {"rev-vdW-DF2_zero_point_change_to_the_top_eV": -0.08, "rev-vdW-DF2_prefactor_over_the_top_at_300_°C_per_s": "1.2e+14", "log10_rate_constant_per_s": {"rev-vdW-DF2": [-7.0, -3.3, -0.6], "r²SCAN+rVV10": [-9.9, -5.7, -2.7], "optB88-vdW": [-6.9, -3.1, -0.5], "RPBE": [-2.0, 0.9, 2.9], "range": [7.9, 6.6, 5.6], "range_without_RPBE": [3.0, 2.6, 2.2]}}, "from_the_gas": {"about": "Of an ideal gas that is trapped at every collision, and then either leaves or takes this step, on 15 sites a nm².", "collisions_per_site_and_s_at_10_Pa": [7000.0, 6400.0, 5900.0], "log10_chance_per_collision": {"rev-vdW-DF2": [-3.2, -3.5, -3.7], "r²SCAN+rVV10": [-1.9, -2.5, -2.8], "optB88-vdW": [-3.0, -3.4, -3.6], "RPBE": [-16.7, -14.7, -13.2], "range": [14.8, 12.2, 10.4], "range_without_RPBE": [1.3, 1.0, 0.9]}}}, "in_rev-vdW-DF2": {"apart": {"SiH3OCH(CH2N(CH3)2)(CH3)*": "N to 1 Si", "SiH2OCH(CH2N(CH3)2)(CH3)*": "N to 1 Si; O to 1 Si; Si to 1 Ni and 1 Si", "H*": "H to 1 Si"}, "along_the_path": {"before": {"eV_against_the_top_on_the_structures_mesh": -0.5, "parting_Si20–H22_Å": 1.49, "bonded": "O to 1 Si"}, "top": {"eV_against_the_top_on_the_structures_mesh": 0.0, "parting_Si20–H22_Å": 1.73, "bonded": "Si to 1 Ni; H to 1 Ni"}, "after": {"eV_against_the_top_on_the_structures_mesh": -0.54, "parting_Si20–H22_Å": 1.68, "bonded": "Si to 2 Ni and 1 Si; H to 1 Ni (×2)"}}, "at_the_top": {"bonds_to_the_slab_Å": {"Si20–Ni(s)": [2.38], "H22–Ni(s)": [1.54]}, "own_bonds_Å": {"C1–C5": 1.52, "C5–C7": 1.54, "C7–N10": 1.47, "N10–C11": 1.46, "N10–C15": 1.46, "C5–O19": 1.44, "O19–Si20": 1.67, "Si20–H21": 1.5, "Si20–H22": 1.73, "Si20–H23": 1.51}, "bader_charge_e": 0.02, "bader_charges_e": {"C1": 0.02, "C5": 0.48, "C7": 0.33, "N10": -0.95, "C11": 0.33, "C15": 0.33, "O19": -1.34, "Si20": 2.52}, "work_function_eV": {"clean": 4.92, "with_it": 4.14}, "d_band_centre_of_the_bonded_atoms_when_clean_eV": -2.02, "wavenumbers_cm-1": "24 34 55 63 71 99 108 124 153 209 237 256 269 284 305 334 359 363 435 449 476 491 653 729 791 833 875 903 915 954 991 1017 1034 1040 1078 1084 1111 1145 1177 1242 1251 1300 1317 1352 1364 1388 1411 1423 1427 1434 1437 1442 1444 1452 1711 2008 2092 2802 2827 2837 2839 2928 2944 2962 2969 3008 3009 3014 3020", "structure_Å": "C1 0.00 0.00 4.33; H2 0.52 -0.89 4.73; H3 -1.04 -0.28 4.11; H4 0.00 0.78 5.11; C5 0.70 0.51 3.08; H6 0.65 -0.26 2.28; C7 2.18 0.87 3.32; H8 2.35 1.04 4.41; H9 2.38 1.83 2.81; N10 3.16 -0.10 2.81; C11 2.96 -1.46 3.29; H12 3.73 -2.11 2.84; H13 3.04 -1.53 4.39; H14 1.99 -1.85 2.97; C15 4.51 0.37 3.12; H16 4.69 0.41 4.22; H17 5.25 -0.30 2.66; H18 4.65 1.38 2.71; O19 0.06 1.70 2.58; Si20 -1.54 1.83 2.10; H21 -2.38 2.40 3.20; H22 -1.37 3.39 1.39; H23 -2.07 0.43 1.91; Ni(s) -1.59 2.86 -0.04"}}, "notes": ["SiH3OCH(CH2N(CH3)2)(CH3)* is taken as it lands from the gas, with no full bond from its Si to the slab. A form with one may be much lower, and may be the one in which it lands on another face.", "In RPBE the reactant lies above the free molecule at this structure, so that method's rates here mean little."], "doubts": ["Some of these results are doubtful; see the notes after them."], "notes_on_the_results": {"doubts": ["On a rigid slab the saddle has no imaginary mode, so its lowest one is left out of the rates.", "On PET-MAD the molecule broke as it landed in 48 of 112 tries, so it probably also has a faster way to split than this one."]}, "run_times": ["a search for a fragment's poses with the learned potential PET-MAD (113 atoms): 1,666 s on 16 vCPUs (Intel Xeon).", "a search for a step's saddles with the learned potential PET-MAD (113 atoms): 2,348 s on 16 vCPUs (AMD EPYC).", "rev-vdW-DF2 search for a saddle and its ends in our DFT code, with the learned potential PET-MAD choosing the steps, 2 runs (113 atoms): 263 to 16,953 s each on 16 vCPUs (AMD EPYC, Intel Xeon).", "rev-vdW-DF2 relaxation of a slab in our DFT code (90 atoms): 40 s on 16 vCPUs (AMD EPYC).", "rev-vdW-DF2 single point on a slab in our DFT code, with a search for lower electronic states, 3 runs (90 to 113 atoms): 25 to 538 s each on 16 vCPUs (AMD EPYC, Intel Xeon).", "r²SCAN+rVV10 single point on a slab in our DFT code, with a search for lower electronic states, 2 runs (90 to 113 atoms): 171 to 198 s each on 16 vCPUs (AMD EPYC).", "optB88-vdW single point on a slab in our DFT code, with a search for lower electronic states, 2 runs (90 to 113 atoms): 38 to 49 s each on 16 vCPUs (AMD EPYC).", "RPBE single point on a slab in our DFT code, with a search for lower electronic states, 2 runs (90 to 113 atoms): 40 to 152 s each on 16 vCPUs (AMD EPYC, Intel Xeon).", "searches for saddles and their ends with a learned potential, and not DFT (113 atoms): 10 s on one shared H100.", "rev-vdW-DF2 force constants of an adsorbate by finite differences in our DFT code, 4 runs (113 atoms): 645 to 2,061 s each on 16 vCPUs (AMD EPYC, Intel Xeon)."]}